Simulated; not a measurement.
{"formula": "SbAsTeSe2", "space_group": "R3m", "property": "spin–orbit splittings at the band edges", "method": {"name": "r²SCAN with spin–orbit coupling", "program": "dft", "known_error": "In our tests on 11 semiconductors with no atom heavier than tellurium, r²SCAN's split-off energies were typically 5% under the measured ones (in Carrier and Wei, arXiv:cond-mat/0403409), while its gaps are usually too narrow, and its spin splittings have had only one test against measurement (Sakano et al., arXiv:1205.3005)."}, "notes": ["The bands, and so the gap, were made self-consistent with spin–orbit coupling, with no atom moved.", "Coordinates of k are in the reciprocal axes of the conventional cell.", "The remaining notes are on the crystal's structure and ground state.", "The ground state's two gaps alone don't show whether spin–orbit coupling has inverted the bands.", "Without spin–orbit coupling, a narrow gap in r²SCAN+rVV10 of a compound of Sb, Te, Hg or Tl can be too wide as well as too narrow.", "With spin–orbit coupling a gap in r²SCAN+rVV10 is usually too narrow, unless the bands are inverted, so it needn't be nearer the real one than the gap without."], "caution": "Some of these results are doubtful; see the notes after them.", "structure": {"cell": {"a": 3.994, "c": 29.117}, "sites": [["Sb", "3a", 0, 0, 0], ["As", "3a", 0, 0, 0.2115], ["Te", "3a", 0, 0, 0.8235], ["Se", "3a", 0, 0, 0.3875], ["Se", "3a", 0, 0, 0.6035]], "relaxed_in": "r²SCAN+rVV10", "starting_structure": "a calculated one, made by putting other elements into a structure from the Materials Project or the Crystallography Open Database and relaxing it with the learned potential PET-OMat"}, "values": {"r²SCAN_gap_without_the_coupling_eV": 0.3, "r²SCAN_gap_with_the_coupling_eV": 0.15, "valence_top_at": "near k = (0.01, 0, 0)", "conduction_bottom_at": "Γ", "valence_spin_splitting_meV": 53, "valence_spin_splitting_coefficient_α_eV_Å": 1.6, "conduction_spin_splitting_meV": 8, "conduction_spin_splitting_coefficient_α_eV_Å": 0.67}, "ground_state": {"method": "r²SCAN+rVV10", "program": "dft", "energy_above_hull_meV_per_atom": 6, "magnetic_order": "none"}, "notes_on_the_results": {"notes": ["In so narrow a gap the coupling may have inverted the bands, which this calculation doesn't check.", "r²SCAN's gap with the coupling, 0.15 eV, is well under HSE06's with spin–orbit coupling, 0.32, which can make the spin splittings many times too large.", "Without the coupling, neither edge is a threefold level that lies clear of the other bands, so no split-off energy is given.", "Spins at the valence edge: the band's two branches lie 53 meV apart. The edge lies 0.019 Å⁻¹ from Γ, where time reversal makes them meet, and 16 meV higher than the band there. Near Γ they part by 2αk, with a linear coefficient α of 1.56 eV Å across [0 0 1] and next to nothing along it. The spins circle round the point at right angles to k, in Rashba's pattern. Their component along any one axis makes up at most 50% of their squared length, with each direction of k weighted by its splitting squared. Rashba's pattern makes up 100% of the spins' squared length, with the same weights.", "Spins at the conduction edge: the band's two branches lie 8.3 meV apart. The edge lies 0.006 Å⁻¹ from Γ, where time reversal makes them meet, and 2.0 meV lower than the band there. Near Γ they part by 2αk, with a linear coefficient α of 0.67 eV Å across [0 0 1] and next to nothing along it. The spins circle round the point at right angles to k, in Rashba's pattern. Their component along any one axis makes up at most 50% of their squared length, with each direction of k weighted by its splitting squared. Rashba's pattern makes up 100% of the spins' squared length, with the same weights."]}, "run_times": {"this_property": ["r²SCAN single point, 2 runs (5 atoms): 6 s (100 k-points) and 8 s (392 k-points) on 4 vCPUs (AMD EPYC).", "r²SCAN single point with band energies, 3 runs (5 atoms, 200 k-points): from 6 s (bands at 3 k-points) to 18 s (bands at 104 k-points) on 4 vCPUs (AMD EPYC), summing to 32 s.", "r²SCAN+SOC single point with band energies (5 atoms, 121 k-points, with a search for the band edges over many further k-points): 22 s on 16 vCPUs (AMD EPYC).", "Together these used 8.9 vCPU-minutes."]}}